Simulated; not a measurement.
{"formula": "Ba3Al2As4", "space_group": "Pnma", "property": "phonon spectrum", "method": {"name": "harmonic phonons by finite displacements in r²SCAN+rVV10", "program": "The DFT code for the forces and phonopy 4.13 for the interpolation, with our own scripts for the force constants and sums", "known_error": "In our tests of r²SCAN on insulators without moments, the highest optical frequency at Γ, without any longitudinal shift, was typically 1.3% from the measured one (91 crystals) and the entropy at 298 K 1.2% (62), with nine in ten within about 6 and 4%, but one soft polar mode was 30% too low."}, "notes": ["The force constants are from frozen waves at 8 distinct wavevectors, on a superlattice that is at least 14 Å across.", "The LO–TO splitting is from Born charges and ε∞ found by perturbation theory with r²SCAN.", "The sums over the modes are given whether or not the crystal survives to each temperature, and leave out anharmonicity and thermal expansion.", "An instability between the calculated wavevectors could be missed, as could a weak one to a uniform strain.", "The Debye temperature is that of a Debye spectrum with the same mean frequency, and can lie far from the usual one, which rests on the sound waves.", "The dispersion's lines are in the reciprocal axes of the conventional cell, and run from Γ up to the wave that doubles the primitive cell. A point with * is interpolated, which is least sure for the lowest branches, and can make a real mode imaginary. At ζ = 0 the longitudinal modes have their shift for that direction. Only the lowest and the highest modes are listed, and … stands for the rest.", "Wavevectors q are in the reciprocal axes of the conventional cell.", "The remaining notes are on the crystal's structure and ground state.", "The gap in r²SCAN+rVV10 is typically 20 to 30% too narrow, by our tests."], "values": {"has_imaginary_modes": false, "highest_frequency_cm-1": 377, "optical_frequencies_at_gamma_cm-1": [42, 45, 53, 53, 53, 56, 57, 58, 59, 61, 62, 63, 63, 65, 65, 68, 68, 71, 74, 75, 77, 78, 78, 78, 80, 81, 81, 86, 88, 90, 90, 90, 92, 96, 96, 97, 97, 99, 99, 100, 101, 102, 104, 105, 105, 108, 109, 111, 114, 119, 120, 121, 122, 127, 130, 130, 134, 135, 136, 136, 138, 139, 139, 141, 143, 143, 145, 152, 154, 154, 155, 166, 167, 174, 179, 192, 192, 192, 194, 200, 201, 248, 252, 252, 254, 261, 261, 265, 266, 278, 279, 297, 301, 317, 319, 321, 324, 324, 330, 330, 340, 361, 369, 372, 375], "frequencies_at_zone_boundary_cm-1": {"q = (0, 0, 1/2)": [28, 28, 33, 33, 51, 51, 53, 53, 56, 56, 58, 58, 60, 60, 61, 61, 63, 63, 68, 68, 74, 74, 74, 74, 77, 77, 79, 79, 83, 83, 84, 84, 90, 90, 91, 91, 94, 94, 95, 95, 100, 100, 101, 101, 105, 105, 106, 106, 111, 111, 117, 117, 118, 118, 122, 122, 128, 128, 135, 135, 137, 137, 137, 137, 141, 141, 142, 142, 146, 146, 154, 154, 156, 156, 166, 166, 177, 177, 192, 192, 193, 193, 200, 200, 250, 250, 254, 254, 261, 261, 265, 265, 278, 278, 302, 302, 318, 318, 323, 323, 327, 327, 340, 340, 364, 364, 374, 374], "q = (0, 1/2, 0)": [29, 29, 30, 30, 45, 45, 58, 58, 58, 58, 62, 62, 63, 63, 65, 65, 66, 66, 67, 67, 71, 71, 72, 72, 76, 76, 77, 77, 80, 80, 84, 84, 89, 89, 91, 91, 92, 92, 97, 97, 100, 100, 101, 101, 106, 106, 108, 108, 113, 113, 115, 115, 119, 119, 123, 123, 129, 129, 129, 129, 132, 132, 138, 138, 139, 139, 147, 147, 150, 150, 151, 151, 154, 154, 155, 155, 184, 184, 186, 186, 198, 198, 198, 198, 251, 251, 256, 256, 264, 264, 266, 266, 284, 284, 294, 294, 322, 322, 326, 326, 326, 326, 344, 344, 365, 365, 371, 371], "q = (1/2, 0, 1/2)": [34, 34, 49, 49, 51, 51, 53, 53, 57, 57, 61, 61, 62, 62, 64, 64, 67, 67, 68, 68, 71, 71, 74, 74, 76, 76, 80, 80, 82, 82, 85, 85, 85, 85, 89, 89, 92, 92, 101, 101, 101, 101, 103, 103, 104, 104, 106, 106, 112, 112, 114, 114, 117, 117, 124, 124, 128, 128, 133, 133, 135, 135, 138, 138, 141, 141, 141, 141, 143, 143, 150, 150, 155, 155, 166, 166, 175, 175, 192, 192, 193, 193, 202, 202, 249, 249, 252, 252, 262, 262, 264, 264, 282, 282, 305, 305, 319, 319, 325, 325, 330, 330, 331, 331, 362, 362, 376, 376], "q = (0, 1/2, 1/2)": [38, 38, 38, 38, 45, 45, 46, 46, 57, 57, 59, 59, 64, 64, 66, 66, 68, 68, 72, 72, 72, 72, 74, 74, 75, 75, 78, 78, 82, 82, 83, 83, 83, 83, 88, 88, 90, 90, 98, 98, 101, 101, 102, 102, 106, 106, 107, 107, 114, 114, 115, 115, 119, 119, 122, 122, 129, 129, 130, 130, 137, 137, 138, 138, 139, 139, 141, 141, 151, 151, 154, 154, 154, 154, 156, 156, 184, 184, 186, 186, 197, 197, 199, 199, 252, 252, 255, 255, 264, 264, 266, 266, 284, 284, 293, 293, 322, 322, 322, 322, 329, 329, 343, 343, 365, 365, 370, 370], "q = (1/2, 0, 0)": [39, 39, 42, 42, 48, 48, 55, 55, 59, 59, 61, 61, 61, 61, 66, 66, 68, 68, 68, 68, 74, 74, 76, 76, 76, 76, 77, 77, 79, 79, 82, 82, 85, 85, 87, 87, 96, 96, 99, 99, 102, 102, 103, 103, 103, 103, 105, 105, 110, 110, 117, 117, 118, 118, 124, 124, 126, 126, 134, 134, 136, 136, 137, 137, 138, 138, 140, 140, 145, 145, 151, 151, 155, 155, 165, 165, 175, 175, 192, 192, 193, 193, 202, 202, 249, 249, 252, 252, 262, 262, 265, 265, 282, 282, 307, 307, 319, 319, 325, 325, 328, 328, 332, 332, 362, 362, 376, 376], "q = (1/2, 1/2, 0)": [43, 43, 43, 43, 53, 53, 53, 53, 59, 59, 59, 59, 62, 62, 62, 62, 70, 70, 70, 70, 73, 73, 73, 73, 77, 77, 77, 77, 82, 82, 82, 82, 88, 88, 88, 88, 91, 91, 91, 91, 103, 103, 103, 103, 106, 106, 106, 106, 115, 115, 115, 115, 120, 120, 120, 120, 130, 130, 130, 130, 136, 136, 136, 136, 139, 139, 139, 139, 151, 151, 151, 151, 154, 154, 154, 154, 184, 184, 184, 184, 199, 199, 199, 199, 252, 252, 252, 252, 264, 264, 264, 264, 288, 288, 288, 288, 327, 327, 327, 327, 332, 332, 332, 332, 368, 368, 368, 368], "q = (1/2, 1/2, 1/2)": [45, 45, 45, 45, 52, 52, 52, 52, 59, 59, 59, 59, 64, 64, 64, 64, 69, 69, 69, 69, 73, 73, 73, 73, 76, 76, 76, 76, 82, 82, 82, 82, 87, 87, 87, 87, 95, 95, 95, 95, 103, 103, 103, 103, 103, 103, 103, 103, 116, 116, 116, 116, 121, 121, 121, 121, 129, 129, 129, 129, 137, 137, 137, 137, 140, 140, 140, 140, 151, 151, 151, 151, 154, 154, 154, 154, 184, 184, 184, 184, 199, 199, 199, 199, 252, 252, 252, 252, 264, 264, 264, 264, 288, 288, 288, 288, 325, 325, 325, 325, 333, 333, 333, 333, 368, 368, 368, 368]}, "dispersion_cm-1": {"(ζ, 0, 0)": {"ζ = 0": [0, 0, 0, 42, 45, 53, 53, 53, 56, 57, 58, 59, 61, 62, 63, 63, 65, 65, 68, "…", 342, 361, 369, 373, 375], "ζ = 1/4*": [23, 27, 41, 42, 48, 49, 52, 55, 56, 57, 61, 61, 62, 62, 62, "…", 338, 361, 368, 372, 377], "ζ = 1/2": [39, 39, 42, 42, 48, 48, 55, 55, 59, 59, 61, 61, 61, 61, 66, 66, 68, 68, 68, 68, 74, 74, 76, 76, 76, 76, 77, 77, 79, 79, "…", 325, 325, 328, 328, 332, 332, 362, 362, 376, 376]}, "(0, ζ, 0)": {"ζ = 0": [0, 0, 0, 42, 45, 53, 53, 56, 57, 58, 58, 59, 61, 62, 63, 63, 65, 65, 68, 69, "…", 342, 361, 369, 372, 375], "ζ = 1/4*": [15, 15, 26, 41, 44, 45, 54, 56, 58, 59, 59, 61, 63, 63, 64, 64, "…", 343, 362, 368, 371, 374], "ζ = 1/2": [29, 29, 30, 30, 45, 45, 58, 58, 58, 58, 62, 62, 63, 63, 65, 65, 66, 66, 67, 67, 71, 71, 72, 72, 76, 76, 77, 77, 80, 80, "…", 326, 326, 327, 327, 344, 344, 365, 365, 371, 371]}, "(0, 0, ζ)": {"ζ = 0": [0, 0, 0, 42, 45, 53, 53, 53, 56, 57, 58, 59, 61, 62, 63, 63, 65, 65, "…", 341, 361, 369, 372, 375], "ζ = 1/4*": [15, 17, 29, 38, 43, 51, 53, 53, 55, 56, 57, 60, 61, 62, 62, "…", 341, 362, 367, 373, 375], "ζ = 1/2": [28, 28, 33, 33, 51, 51, 53, 53, 55, 55, 58, 58, 60, 60, 61, 61, 63, 63, 68, 68, 74, 74, 74, 74, 77, 77, 79, 79, 83, 83, "…", 323, 323, 327, 327, 340, 340, 364, 364, 374, 374]}}, "density_of_states": {"bin_width_cm-1": 20, "percent_of_modes": [0, 2, 8, 16, 12, 12, 11, 9, 2, 5, 1, 0, 4, 4, 3, 1, 6, 1, 4]}, "mean_frequency_cm-1": 150, "mean_frequency_by_element_cm-1": {"Ba": 81, "Al": 275, "As": 141}, "debye_temperature_of_the_mean_frequency_K": 289, "widest_gap_cm-1": 46, "branch_groups": [{"branches": 76, "range_cm-1": [0, 167], "kinetic_energy_percent": {"As": 48, "Ba": 47}}, {"branches": 8, "range_cm-1": [174, 202], "kinetic_energy_percent": {"As": 93}}, {"branches": 8, "range_cm-1": [248, 266], "kinetic_energy_percent": {"Al": 84, "As": 16}}, {"branches": 12, "range_cm-1": [278, 344], "kinetic_energy_percent": {"Al": 82, "As": 17}}, {"branches": 4, "range_cm-1": [361, 377], "kinetic_energy_percent": {"Al": 88, "As": 12}}], "zero_point_energy_meV_per_atom": 28.0, "vibrational_free_energy_meV_per_atom": {"50 K": 27, "100 K": 21, "200 K": -2, "298 K": -37, "600 K": -186, "1000 K": -443}, "vibrational_entropy_J_per_K_mol_atoms": {"50 K": 5.8, "100 K": 15.3, "200 K": 29.1, "298 K": 38.3, "600 K": 55.2, "1000 K": 67.8}, "isochoric_heat_capacity_J_per_K_mol_atoms": {"50 K": 10.0, "100 K": 17.2, "200 K": 22.1, "298 K": 23.6, "600 K": 24.6, "1000 K": 24.8}, "isochoric_specific_heat_at_298_K_J_per_g_K": 0.277, "mean_on_site_force_constant_N_per_m": {"Ba": 60, "Al": 130, "As": 105}, "rms_displacement_along_one_axis_at_298_K_Å": {"Ba": 0.111, "Al": 0.097, "As": 0.101}, "rms_displacement_along_one_axis_at_0_K_Å": {"Ba": 0.042, "Al": 0.053, "As": 0.044}, "rms_displacement_by_axis_at_298_K_Å": {"Ba": {"a": 0.113, "b": 0.113, "c": 0.107}, "Al": {"a": 0.1, "b": 0.094, "c": 0.097}, "As": {"a": 0.102, "b": 0.102, "c": 0.098}}}, "structure": {"cell": {"a": 7.441, "b": 11.796, "c": 11.88}, "sites": [["Ba", "4c", 0.0934, 0.25, 0.2384], ["Ba", "8d", 0.0807, 0.076, 0.8622], ["Al", "8d", 0.0593, 0.1256, 0.5374], ["As", "4c", 0.3148, 0.25, 0.4721], ["As", "4c", 0.4075, 0.25, 0.8258], ["As", "8d", 0.158, 0.559, 0.6136]], "relaxed_in": "r²SCAN+rVV10", "starting_structure": "a calculated one from the Materials Project"}, "ground_state": {"method": "r²SCAN+rVV10", "program": "dft", "energy_above_hull_meV_per_atom": 0, "magnetic_order": "none"}, "notes_on_the_results": {"notes": ["The optical frequencies at Γ are without the shift of the longitudinal modes, which takes none above the highest.", "The zone's boundary is listed only where a wave doubles the cell. The softest mode there has 63% of its kinetic energy on Ba and 31% on As, and moves the atoms mostly along b. Ba moves furthest.", "The remaining notes are on the crystal's structure and ground state.", "An estimate puts this formula's other structure higher. It rests on a stored DFT result in the DFT code's r²SCAN, shifted by a fit to the scale of the DFT code's r²SCAN+rVV10. Only the shift depends on a structure that a learned potential relaxed."]}, "run_times": {"this_property": ["r²SCAN+rVV10 single point, 132 runs: from 22 s (36 atoms, 32 k-points) to 4.0 min (72 atoms, 16 k-points) on 16 vCPUs, summing to 3.7 h.", "r²SCAN DFPT permittivity and Born charges with their ground state (36 atoms, 24 k-points, further k-points of its own for the field's response): 2.1 min on 16 vCPUs (AMD EPYC).", "phonopy, phonon spectrum and thermal properties from given force constants (36 atoms): 4 s on 4 vCPUs (AMD EPYC).", "phonopy, phonon density of states from given force constants (36 atoms): 2 s on 4 vCPUs (AMD EPYC).", "phonopy, phonon dispersion from given force constants (36 atoms): 2 s on 4 vCPUs (AMD EPYC).", "Together these used 60 vCPU-hours."]}}